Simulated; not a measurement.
{"formula": "Hg2CdS3", "space_group": "Cc", "property": "effective masses", "method": {"name": "r²SCAN+rVV10 without spin–orbit coupling or phonons, as the bare bands' conductivity masses, averaged over each edge's carriers at 300 K", "program": "The DFT code and BoltzTraP2 26.3.1"}, "notes": ["A carrier's mass is the harmonic mean over directions.", "The distance to the next band is the least at one k-point, among the states within 0.1 eV of the edge.", "A density-of-states mass gives the effective density of states at 300 K, and can lie under the conductivity mass where a band isn't parabolic."], "caution": "Some of these results are doubtful; see the notes after them.", "values": {"electron_mass_mₑ": 0.059, "electron_masses_by_direction_mₑ": {"at 5° from the normal to the ab plane": 0.058, "at 5° from a": 0.059, "along b": 0.06}, "electron_density_of_states_mass_mₑ": 0.051, "effective_density_of_conduction_states_at_300_K_per_cm3": 2.9e+17, "conduction_bottom_at": "Γ", "distance_to_the_next_conduction_band_eV": 1.83, "hole_mass_mₑ": 0.78, "hole_masses_by_direction_mₑ": {"at 12° from the normal to the ab plane": 0.73, "at 12° from a": 0.78, "along b": 0.81}, "hole_density_of_states_mass_mₑ": 1.8, "effective_density_of_valence_states_at_300_K_per_cm3": 6.3e+19, "valence_top_at": "Γ", "distance_to_the_next_valence_band_eV": 0.0}, "structure": {"cell": {"a": 7.199, "b": 12.469, "c": 7.206, "beta": 109.51}, "sites": [["Hg", "4a", 0.0002, 0.083, 0.0013], ["Hg", "4a", 0.0004, 0.2508, 0.5005], ["Cd", "4a", 0.0012, 0.4165, 0.0018], ["S", "4a", 0.1242, 0.2509, 0.8765], ["S", "4a", 0.1239, 0.4183, 0.3742], ["S", "4a", 0.1278, 0.0838, 0.3771]], "relaxed_in": "r²SCAN+rVV10", "starting_structure": "a calculated one from the Alexandria database"}, "ground_state": {"method": "r²SCAN+rVV10", "program": "dft", "energy_above_hull_meV_per_atom": 32, "magnetic_order": "none"}, "notes_on_the_results": {"notes": ["Three bands meet at the valence top.", "The gap of these bands, 0.33 eV, is well under HSE06's with spin–orbit coupling, 0.94, so a light band's mass is probably too light.", "The remaining notes are on the crystal's structure and ground state.", "In r²SCAN+rVV10, a gap as narrow as this crystal's is often half the real one, or less."], "on_the_method": {"known_error": "These bands' gap is far from HSE06's, which our tests don't cover, and a light band's mass can then be off by a factor of two or more."}}, "run_times": {"this_property": ["r²SCAN+rVV10 single point with band energies, 6 runs (12 atoms, 100 k-points): from 14 s (bands at 63 k-points) to 31 s (bands at 280 k-points) on 16 vCPUs (AMD EPYC), summing to 2.4 min.", "BoltzTraP2, band interpolation and Boltzmann transport (12 atoms, 5 bands, 702 irreducible k-points): 31 s on 4 vCPUs (Intel Xeon).", "Together these used 40 vCPU-minutes."]}}